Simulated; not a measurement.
{"formula": "LaSi10", "space_group": "P6_3/mmc", "property": "Bader charges", "method": {"name": "r²SCAN, with Bader's analysis of the density", "program": "our DFT code", "known_error": "In our tests on over 100 crystals, our DFT code's and VASP's mean charges of an element differed by 0.01 e in the median, and by about 0.3 e at most, in perchlorates, where our DFT code's match a calculation with all the electrons."}, "notes": ["Sites are numbered by element in the order of the structure's list, and are given only where an element's atoms differ by 0.05 e or more.", "A Bader charge is not an oxidation state: in a salt it's usually smaller, and in an alloy it also counts how the atoms share the space.", "Our own script averages the atoms' charges, and gives any maximum of the density on a bond between two like atoms of a non-metal or metalloid to those atoms.", "Electrons between the atoms, as in an electride, count as an atom's unless the density has a maximum there."], "values": {"mean_charges_e": {"La": 1.53, "Si": -0.15}, "charges_of_unlike_sites_e": {"Si1": 0.18, "Si2": -0.16, "Si3": -0.27, "Si4": -0.14}, "mean_basin_volumes_Å3": {"La": 21.0, "Si": 16.8}}, "structure": {"cell": {"a": 9.606, "c": 4.737}, "sites": [["La", "2c", "1/3", "2/3", 0.25], ["Si", "2b", 0, 0, 0.25], ["Si", "6h", 0.1427, 0.2854, 0.25], ["Si", "6h", 0.5234, 0.0468, 0.25], ["Si", "6h", 0.8159, 0.6318, 0.25]], "relaxed_in": "r²SCAN", "starting_structure": "a calculated one from the Open Quantum Materials Database"}, "ground_state": {"method": "r²SCAN", "program": "our DFT code", "energy_above_hull_meV_per_atom": 281, "magnetic_order": "none"}, "run_times": {"this_property": ["Our DFT code, r²SCAN single point with Bader charges (22 atoms, 275 k-points): 13 s on 16 vCPUs (AMD EPYC)."]}}